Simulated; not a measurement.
{"material": "amorphous Hf₃₈Al₃₄Si₂₈ oxide", "family": "amorphous high-κ oxides", "design": {"base": "Al", "second": "Hf", "second_percent": 38, "third": "Si", "third_percent": 28, "fourth": null, "fourth_percent": 0, "nitrogen": 0}, "nominal_atomic_percent": {"Al": 12.01, "Hf": 13.43, "O": 64.66, "Si": 9.89}, "method": "One cell of this glass, which learned potentials quenched from the melt and DFT then relaxed. One cell's values scatter about the glass's. Springs kept the hot anions from pairing. So fast a quench leaves more disorder than a real glass has, and the composition may really crystallise or unmix. VASP then calculated the cells in r²SCAN+rVV10 at one k-point, without spin. A cell counts as relaxed if no force is over 0.15 eV/Å. A learned potential proposes how the ions follow a strain or a field, and directions in which it slides are pinned. That can leave one cell's modulus a fifth too high. The moduli are Voigt's averages, an upper bound. Neighbours are counted within 1.32 times the cation's usual distance to its three nearest anions, and their means are over the cations. The mean bond length averages each kind of bond's median. The formation energy is from the elements' crystals and molecules, whose runs had their own cutoff and k-meshes, with no correction. The electrons' responses are plain r²SCAN's. The spectrum is of independent electrons on a finer mesh, with the empty bands raised by HSE06's shift. Tauc's line is fitted where α is 30,000 to 200,000 per cm, and no gap is given where it ends well below the cells' lowest transitions. The index is at 633 nm, from ε∞ in a finite field, with that spectrum's dispersion.", "check_against_measurements": {"summary": "Against measurements on dense films and bulk glasses of oxides and oxynitrides, this method's mean error, and its root-mean-square error in a change, were: density 1% low and 5% (45 cases); Young's modulus 18% low and 21% (29 cases); index 1% high and 3% (34 cases); dielectric constant κ 3% low and 37% (76 cases); Tauc gap 13% low and 23% (31 cases, and 1 with no value). Over amorphous materials of all sorts, they were 1% high and 2% for 50 bond lengths, and 1% high and 13% for 53 coordination numbers. No formation energy or thermal conductivity was compared.", "properties": {"density": {"bar": "met", "least_change_taken_as_resolved": "12%"}, "Young's modulus": {"bar": "missed, with an error in a change of 21% (23% among films), against a bar of 11% and 64% for predicting no change", "least_change_taken_as_resolved": "26%"}, "refractive index": {"bar": "missed, with an error in a change of 4.1% among films, against a bar of 3.5% and 19% for predicting no change", "least_change_taken_as_resolved": "7%"}, "dielectric constant κ": {"bar": "missed, with an error in a change of 37% (45% among films), against a bar of 15% and 90% for predicting no change", "least_change_taken_as_resolved": "57%"}, "Tauc gap": {"bar": "missed, with an error in a change of 23%, against a bar of 9% and 39% for predicting no change", "least_change_taken_as_resolved": "26%"}, "mean bond length": {"bar": "missed, with an error in a change of 2.7% among films, against a bar of 2% and 22% for predicting no change", "least_change_taken_as_resolved": "4%"}, "mean coordination number": {"bar": "missed, with an error in a change of 13% (15% among films), against a bar of 10% and 69% for predicting no change", "least_change_taken_as_resolved": "17%"}}}, "atoms_in_the_cell": {"Al": 12, "Hf": 13, "O": 64, "Si": 10}, "density_g_per_cm3": 5.444, "youngs_modulus_gpa": 124.659, "mean_coordination": 5.057, "mean_bond_length_angstrom": 1.898, "formation_energy_ev_per_atom": -3.293, "bulk_modulus_gpa": 101.607, "shear_modulus_gpa": 48.111, "failures": [], "structure_from_the_learned_potential": {"cubic_cell_side_angstrom": 10.748, "positions_angstrom": {"Al": [[4.935, 8.149, 5.311], [8.645, 2.362, 1.744], [9.776, 4.474, 8.356], [10.237, 7.45, 7.521], [1.45, 7.263, 9.491], [0.229, 5.839, 5.492], [9.333, 6.901, 2.738], [1.964, 7.797, 6.167], [4.293, 7.543, 8.191], [10.691, 8.863, 4.365], [3.507, 5.02, 5.849], [9.508, 9.028, 0.053]], "Hf": [[4.852, 2.359, 4.85], [0.437, 1.476, 4.101], [1.077, 4.897, 0.659], [3.368, 2.201, 0.029], [8.694, 6.454, 10.224], [6.467, 5.566, 4.389], [3.394, 10.117, 9.367], [7.142, 8.887, 8.152], [5.641, 2.486, 8.206], [8.268, 10.115, 3.055], [0.184, 0.889, 0.447], [4.808, 8.575, 2.327], [2.358, 1.631, 7.158]], "O": [[10.43, 5.527, 7.124], [9.066, 10.335, 1.23], [5.605, 7.307, 1.046], [7.498, 5.871, 6.003], [1.413, 2.895, 0.452], [9.732, 5.727, 4.224], [2.18, 10.549, 7.96], [5.106, 9.198, 8.709], [10.072, 10.529, 4.136], [1.255, 7.058, 0.552], [10.323, 7.72, 9.42], [10.315, 5.24, 1.972], [1.663, 9.316, 5.132], [10.258, 1.654, 2.236], [7.198, 5.372, 0.277], [8.93, 8.368, 3.698], [8.605, 7.939, 7.323], [3.814, 3.208, 6.486], [6.271, 3.635, 4.61], [8.597, 3.579, 2.972], [0.332, 3.561, 4.079], [4.059, 1.328, 8.832], [3.063, 8.057, 9.454], [6.145, 4.254, 7.612], [5.311, 5.156, 2.416], [7.429, 0.314, 4.621], [7.975, 8.505, 9.933], [0.804, 1.635, 6.013], [2.898, 8.775, 1.71], [4.031, 3.073, 1.647], [8.216, 5.436, 8.478], [3.419, 0.732, 5.576], [4.003, 9.317, 4.169], [1.92, 3.315, 8.26], [5.769, 7.648, 3.794], [2.588, 5.217, 1.968], [4.809, 6.137, 5.38], [3.633, 4.0, 4.117], [3.675, 8.092, 6.586], [4.784, 0.759, 0.613], [10.191, 5.062, 10.0], [5.894, 1.38, 6.448], [0.023, 7.642, 5.677], [6.031, 6.924, 8.024], [2.048, 5.484, 9.661], [9.466, 2.798, 8.234], [4.909, 1.177, 3.274], [0.522, 9.489, 0.611], [2.025, 0.499, 3.433], [6.237, 9.974, 2.177], [7.755, 10.633, 7.387], [7.202, 1.844, 9.215], [9.227, 2.439, 0.098], [9.785, 0.459, 9.551], [7.174, 1.503, 1.914], [2.172, 0.538, 10.648], [1.996, 6.004, 5.47], [3.552, 5.609, 7.667], [9.251, 7.53, 1.096], [6.094, 9.291, 6.098], [4.145, 3.735, 9.537], [7.59, 6.171, 2.69], [1.263, 7.596, 7.749], [0.55, 8.002, 2.897]], "Si": [[3.822, 4.384, 2.533], [6.425, 6.008, 1.514], [2.938, 4.505, 8.697], [6.832, 0.029, 6.077], [2.815, 10.36, 4.556], [8.837, 1.824, 9.349], [5.724, 0.812, 1.936], [1.351, 8.356, 1.516], [6.932, 5.644, 7.483], [9.933, 4.365, 3.31]]}}, "structure_relaxed_by_dft": {"cubic_cell_side_angstrom": 10.64, "positions_angstrom": {"Al": [[4.892, 8.019, 5.19], [8.452, 2.344, 1.743], [9.68, 4.322, 8.306], [10.223, 7.236, 7.472], [1.491, 7.213, 9.434], [0.2, 5.545, 5.369], [9.257, 6.854, 2.595], [1.944, 7.617, 6.088], [4.251, 7.426, 8.083], [10.519, 8.725, 4.391], [3.488, 4.936, 5.694], [9.421, 9.183, 0.001]], "Hf": [[4.808, 2.292, 4.796], [0.317, 1.473, 4.233], [1.049, 4.902, 0.659], [3.224, 2.253, 10.52], [8.603, 6.611, 9.856], [6.488, 5.508, 4.247], [3.452, 10.008, 9.409], [7.041, 8.767, 8.061], [5.668, 2.475, 8.168], [8.09, 9.917, 3.069], [0.213, 0.982, 0.628], [4.768, 8.605, 2.26], [2.403, 1.531, 7.175]], "O": [[10.325, 5.318, 7.029], [8.934, 10.44, 1.375], [5.457, 7.319, 0.965], [7.426, 5.876, 5.91], [1.341, 2.899, 0.55], [9.515, 5.746, 4.152], [2.235, 10.34, 7.947], [5.116, 9.112, 8.598], [9.891, 10.408, 4.21], [1.226, 7.034, 0.575], [10.355, 7.899, 9.307], [10.17, 5.158, 1.958], [1.598, 9.167, 5.123], [10.135, 1.844, 2.375], [7.115, 5.533, 0.077], [8.82, 8.225, 3.691], [8.489, 7.378, 7.766], [3.673, 3.152, 6.361], [6.2, 3.59, 4.529], [8.374, 3.57, 2.986], [0.167, 3.682, 4.337], [4.078, 1.298, 8.7], [3.106, 7.972, 9.399], [6.013, 4.162, 7.284], [5.283, 5.123, 2.298], [7.268, 0.41, 4.501], [7.85, 8.716, 9.856], [0.788, 1.626, 6.107], [2.849, 8.79, 1.67], [4.005, 3.041, 1.495], [8.052, 5.028, 8.429], [3.406, 0.653, 5.565], [3.91, 9.181, 4.105], [2.124, 3.141, 8.515], [5.821, 7.681, 3.678], [2.558, 5.186, 1.956], [4.763, 6.082, 5.16], [3.612, 3.9, 4.006], [3.655, 7.975, 6.487], [4.555, 0.638, 0.502], [10.165, 5.195, 9.805], [5.87, 1.331, 6.434], [10.594, 7.498, 5.701], [5.976, 6.789, 7.973], [2.207, 5.435, 9.652], [9.586, 2.607, 8.228], [4.74, 1.162, 3.169], [0.472, 9.511, 0.793], [1.89, 0.522, 3.488], [6.194, 10.009, 2.059], [7.857, 10.382, 7.173], [7.219, 1.715, 9.095], [9.181, 2.384, 0.136], [9.7, 0.286, 9.621], [6.828, 1.823, 1.594], [2.065, 0.593, 10.477], [1.961, 5.892, 5.342], [3.564, 5.537, 7.527], [9.142, 7.559, 0.974], [6.066, 9.161, 5.995], [4.361, 3.75, 9.423], [7.519, 6.155, 2.526], [1.355, 7.269, 7.683], [0.524, 7.875, 2.922]], "Si": [[3.816, 4.328, 2.433], [6.343, 6.033, 1.367], [3.081, 4.483, 8.658], [6.792, 0.014, 5.984], [2.735, 10.223, 4.54], [8.832, 1.683, 9.303], [5.541, 0.912, 1.785], [1.308, 8.318, 1.556], [6.89, 5.508, 7.382], [9.719, 4.342, 3.315]]}}, "run_times": ["melt and quench on the learned potential PET-MAD-S 1.6 (with VASP's single points, to correct its pressure), 6 runs (99 to 102 atoms): 6,050 to 8,520 s each on 4 vCPUs (AMD EPYC).", "r²SCAN+rVV10 relaxation in VASP, 6 runs (99 to 102 atoms): 312 to 884 s each on 16 vCPUs (AMD EPYC, Intel Xeon).", "r²SCAN response to a field in VASP, 4 runs (99 to 102 atoms): 658 to 1,421 s each on 16 vCPUs (AMD EPYC, Intel Xeon).", "r²SCAN+rVV10 force constants in VASP, 4 runs (99 to 102 atoms): 469 to 797 s each on 16 vCPUs (AMD EPYC, Intel Xeon).", "r²SCAN+rVV10 elastic constants in VASP, 6 runs (99 to 102 atoms): 694 to 1,452 s each on 16 vCPUs (AMD EPYC, Intel Xeon).", "HSE06 levels in VASP, 4 runs (99 to 102 atoms): 135 to 215 s each on 16 vCPUs (AMD EPYC, Intel Xeon).", "r²SCAN optical spectrum in VASP, 4 runs (99 to 102 atoms): 367 to 886 s each on 16 vCPUs (AMD EPYC, Intel Xeon)."]}